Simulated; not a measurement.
{"material": "amorphous Si₈₂B₁₈ oxynitride with 82% N", "nominal_atomic_percent": {"B": 7.64, "N": 47.17, "O": 10.36, "Si": 34.83}, "how_its_cells_were_made": "The learned potential PET-MAD-S 1.6 cooled 6 melts of about 100 atoms (starting temperature 3800 to 4200 K) at 110 K/ps, with its pressure corrected to DFT's, to 45% of their starting temperature, and then to 300 K in a few ps. VASP, in r²SCAN+rVV10 without spin, then relaxed each glass's atoms and volume at 0 K. Springs kept the hot anions from pairing. So fast a quench leaves more disorder than a real glass has, and the composition may really crystallise or unmix.", "cell": "Number 4 of 6. One cell's values scatter about the glass's.", "atoms_in_the_cell": {"B": 8, "N": 48, "O": 10, "Si": 35}, "structure": {"method": "A learned potential's quench, last relaxed in r²SCAN+rVV10 by our DFT code.", "cubic_cell_side_angstrom": 10.238, "positions_angstrom": {"B": [[0.8, 2.7, 2.99], [4.82, 9.12, 7.25], [8.03, 6.78, 5.12], [6.53, 3.34, 3.84], [2.97, 2.39, 4.51], [0.64, 0.35, 7.16], [9.75, 4.19, 7.15], [7.0, 0.23, 7.08]], "N": [[3.12, 8.41, 9.41], [8.78, 3.04, 7.05], [0.66, 5.47, 3.19], [7.19, 1.01, 5.84], [1.77, 7.59, 2.13], [6.72, 1.99, 3.27], [8.3, 10.21, 0.74], [2.55, 5.94, 5.78], [1.01, 6.12, 0.37], [1.24, 2.27, 1.73], [1.68, 2.22, 4.0], [6.22, 9.19, 7.01], [9.95, 9.52, 7.04], [5.43, 9.8, 0.1], [6.13, 1.86, 0.25], [8.17, 5.87, 0.13], [8.27, 8.19, 5.47], [0.5, 7.69, 4.88], [2.11, 3.69, 9.98], [0.65, 1.56, 6.37], [2.96, 5.83, 8.64], [5.54, 6.92, 9.35], [9.48, 7.94, 2.1], [7.11, 6.34, 6.18], [8.19, 7.78, 8.37], [3.33, 1.19, 5.36], [0.14, 8.76, 9.75], [4.89, 6.02, 4.51], [8.67, 6.03, 4.09], [3.08, 10.19, 2.67], [4.17, 2.37, 1.58], [1.91, 0.37, 7.8], [0.97, 7.21, 7.63], [10.08, 1.58, 9.53], [3.31, 4.98, 1.97], [3.67, 3.67, 4.58], [5.87, 4.13, 2.78], [7.58, 0.7, 8.37], [4.9, 4.15, 9.74], [7.87, 3.32, 9.45], [10.21, 4.54, 8.52], [2.96, 0.77, 0.04], [6.69, 3.79, 5.18], [3.41, 8.39, 4.29], [4.83, 5.02, 7.0], [9.74, 2.97, 3.79], [10.22, 4.92, 5.98], [3.94, 7.97, 6.89]], "O": [[0.74, 10.14, 1.39], [9.8, 3.85, 0.81], [7.02, 8.01, 0.91], [2.72, 3.21, 7.03], [6.09, 2.76, 7.64], [9.89, 0.13, 4.44], [4.34, 0.0, 7.94], [4.33, 7.9, 1.6], [7.5, 9.59, 3.21], [5.31, 10.14, 4.24]], "Si": [[3.76, 7.12, 5.34], [9.88, 8.22, 8.22], [9.75, 9.01, 5.4], [3.13, 8.43, 2.59], [4.36, 4.77, 3.39], [0.68, 2.84, 0.24], [1.48, 5.15, 9.26], [8.71, 2.11, 8.55], [0.93, 6.43, 6.05], [6.22, 3.15, 9.24], [3.58, 3.79, 0.67], [1.79, 5.83, 1.93], [3.39, 4.44, 6.15], [7.21, 2.69, 6.39], [5.84, 2.64, 1.94], [2.09, 0.79, 1.58], [0.19, 1.66, 4.77], [7.33, 7.9, 6.89], [9.9, 0.07, 0.16], [8.95, 4.58, 9.86], [2.34, 1.64, 6.7], [0.52, 7.73, 0.87], [3.0, 10.02, 8.89], [6.78, 0.51, 4.16], [4.64, 5.51, 8.67], [8.05, 8.87, 1.85], [9.77, 4.65, 4.26], [2.7, 7.41, 8.05], [3.71, 10.11, 4.31], [4.55, 1.0, 0.52], [6.97, 0.33, 9.98], [4.68, 8.17, 0.02], [10.02, 6.98, 3.42], [7.29, 7.06, 9.79], [5.93, 5.28, 5.72]]}}, "density": {"method": "The volume that VASP's r²SCAN+rVV10 gave after the learned potential's quench.", "known_error": "It was 4% from the measured density (root mean square) in 45 oxide glasses and dense films.", "g_per_cm3": 2.94}, "thermal_conductivity": {"method": "Calculated by the harmonic theory of Allen and Feldman, in r²SCAN+rVV10 without spin, by our plane-wave PAW DFT code. That relaxed the cell's atoms again at its volume, to 0.003 eV/Å, and found its force constants by perturbation theory, at 500 eV and Γ. They were interpolated to 4×4×4 wavevectors, with the long-ranged forces of the Born charges. A mode's diffusivity sums its couplings to the others by the heat flux, and we gave that sum's delta function a Gaussian's standard deviation of 2 meV, which is four spacings of the lower half of the modes. The modes have Bose–Einstein statistics, and the structure is frozen at every temperature. Anharmonicity, the long free paths of sound waves, any electrons' heat and a film's interfaces are left out.", "known_error": "It usually reads low, and it failed its check on films. For about 55 bulk oxide glasses at room temperature, it gave a median 0.8 of the measured value, and 0.65 to 1.1 for eight in ten. About a quarter of those were measured as diffusivities, which we multiplied by our own heat capacities. For 19 oxide and nitride films the median was 0.8 too, but that range was 0.5 to 1.6, and it predicted the changes between one laboratory's films no better than assuming none. In–Zn and In–Ga–Zn oxides read 0.45 to 0.75, and no oxide of Hf or Zr could be checked. Other temperatures are nearly unchecked, and the cold values can be much lower still, as Si₃N₄'s was at 100 K.", "cautions": ["Some of these results are doubtful; see the notes after them."], "at_300_k_w_per_m_k": 1.34, "along_x_y_and_z_at_300_k_w_per_m_k": [1.25, 1.45, 1.32], "by_temperature_w_per_m_k": {"100 K": 0.468, "150 K": 0.769, "200 K": 1.01, "250 K": 1.2, "300 K": 1.34, "400 K": 1.53, "500 K": 1.65, "600 K": 1.73}, "notes_on_the_results": {"cautions": ["In this cell, halving or doubling the Gaussian changes the value at 100 K by 17%."]}}, "dielectric_response": {"method": "Perturbation theory in r²SCAN+rVV10 by our DFT code, on a shifted 2×2×2 mesh, with the ions' part from the harmonic modes at Γ. One soft mode can dominate that part in a cell.", "known_error": "These weren't themselves checked against measurements. In 356 oxide cells both constants were a median 2% above those of a method in VASP, whose static constant erred by about 25% against measured oxides. That one was 1.6 to 1.8 times too high for five of nine films with much La or Zr, and only 0.4 to 0.6 of the four highest measured constants, those of Nb₂O₅, SrTa₂O₆, LaLuO₃ and a bismuth borate.", "electronic_dielectric_constant": 3.86, "static_dielectric_constant": 7.61, "mean_born_charges_e": {"B": 2.04, "N": -2.34, "O": -1.99, "Si": 3.31}}, "run_times": ["r²SCAN+rVV10 relaxation, perturbation theory with a field and Allen–Feldman sums in our DFT code (101 atoms): 357 s on 16 vCPUs (AMD EPYC)."]}